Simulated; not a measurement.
{"formula": "LiAl(PO4)(OH)", "space_group": "P-1", "property": "the electronic and static permittivities, Born charges and optical vibrations at Γ", "method": {"name": "the dielectric response, starting from the crystal as relaxed in HSEsol", "program": "our DFT code", "run_in": "HSEsol", "as_run": ["Our DFT code calculated the response to a field and the vibrations at Γ by perturbation theory in HSEsol, for the relaxed crystal. The force constants come from a coarser k-mesh than usual, and are corrected by the change that r²SCAN shows between the two."], "by_quantity": ["birefringence: HSEsol, of the electrons alone, at long wavelengths; in size", "refractive index: HSEsol, of the electrons alone, at long wavelengths"], "in_general": "Perturbation theory gives the electronic permittivity and, except in most magnets, the Born charges. Where it can't take the ground state's functional, another stands in. Harmonic vibrations give the ions' part. Against measurements, r²SCAN's electronic permittivity was typically 5% off (HSE06's 2%), at worst 31% high or 66% low, and the top frequency 3%. Across 120 crystals, r²SCAN's static permittivity was typically 4% off below 20, and 21% above. Our DFT code gives the electrons' response and force constants. A repeat uses VASP. Our own scripts take slopes where runs give only forces or Berry phases, impose symmetry and sum rules, find the modes, and apply Gonze and Lee's formulas."}, "notes": ["Our DFT code calculated the response to a field and the vibrations at Γ by perturbation theory in HSEsol, for the relaxed crystal. The force constants come from a coarser k-mesh than usual, and are corrected by the change that r²SCAN shows between the two."], "values": {"electronic_permittivity": 2.62, "static_permittivity": 6.8, "refractive_index": 1.618, "birefringence": 0.03, "lowest_optical_vibration_at_Γ_in_cm⁻¹": 141, "highest_vibration_at_Γ_without_the_longitudinal_shift_in_cm⁻¹": 3544, "highest_vibration_at_Γ_with_the_longitudinal_shift_in_cm⁻¹": 3572}, "structure": {"cell": {"a": 4.996, "b": 5.163, "c": 6.992, "alpha": 106.48, "beta": 109.25, "gamma": 98.04}, "sites": [["Li", "2i", 0.2507, 0.6096, 0.1834], ["Al", "1a", 0, 0, 0], ["Al", "1b", 0, 0, 0.5], ["H", "2i", 0.3444, 0.0712, 0.3469], ["P", "2i", 0.3253, 0.6414, 0.7676], ["O", "2i", 0.1199, 0.673, 0.8903], ["O", "2i", 0.1405, 0.9603, 0.275], ["O", "2i", 0.2631, 0.792, 0.6055], ["O", "2i", 0.3025, 0.3324, 0.6606], ["O", "2i", 0.3562, 0.2394, 0.0715]], "relaxed_in": "HSEsol", "starting_structure": "a measured one from the Crystallography Open Database"}, "notes_on_the_results": {"notes": ["Electronic permittivity ε∞, with the ions held: principal values of 2.58, 2.61 and 2.67, with a mean of 2.62. Well below the gap and above the vibrations, the mean gives a refractive index of 1.618, and the birefringence is 0.030.", "Born charges in e, as means over directions, with their range over an element's sites: Li +1.10, Al +3.12 to +3.23, H +0.57, P +3.48, O −1.73 to −1.50.", "Static permittivity, with the ions free and the cell held: principal values of 6.39, 6.82 and 7.32, with a mean of 6.84. Of the 4.23 that the ions add to the mean, 0.58 comes from the vibration at 458 cm⁻¹ (kinetic energy 42% Al, 41% O and 14% Li), 0.52 from that at 474 cm⁻¹ (61% O and 25% Al) and 0.36 from that at 381 cm⁻¹ (63% Al and 26% O). The lowest vibration that adds 0.1 or more is at 196 cm⁻¹ (73% O and 16% Li), and adds 0.17. The polar vibrations' mean frequency, weighted by what each adds and taken over inverse squares, is 380 cm⁻¹.", "Optical vibrations at Γ, without the longitudinal shift, run from 141 to 3544 cm⁻¹, and number 51. The lowest one's kinetic energy is 88% O and 10% P, and the highest one's 94% H. With the field that a long polar wave brings, the highest frequency in any direction is 3572 cm⁻¹."]}, "run_times": {"this_calculation": ["Our DFT code, HSEsol DFPT Γ-point phonons with their ground state (18 atoms, 36 k-points): 19 min on 16 vCPUs (AMD EPYC).", "Our DFT code, r²SCAN DFPT Γ-point phonons with their ground state, 2 runs (18 atoms): 14 s (36 k-points) and 24 s (72 k-points) on 16 vCPUs.", "Our DFT code, HSEsol single point (18 atoms, 18 k-points): 19 s on 16 vCPUs (Intel Xeon).", "Our DFT code, HSEsol DFPT permittivity and Born charges with their ground state (18 atoms, 18 k-points): 2.4 min on 16 vCPUs (AMD EPYC).", "Together these used 5.9 vCPU-hours."]}}